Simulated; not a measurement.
{"material": "amorphous Sn₄₈Zn₃₄W₁₈ oxide", "family": "amorphous oxide semiconductors", "design": {"base": "Sn", "second": "W", "second_percent": 18, "third": "Zn", "third_percent": 34, "fourth": null, "fourth_percent": 0}, "nominal_atomic_percent": {"O": 64.79, "Sn": 16.9, "W": 6.34, "Zn": 11.97}, "method": "The learned potential PET-MAD-S 1.6 cooled 6 melts of about 100 atoms (starting temperature 3100 to 3900 K) at 67 to 86 K/ps, with its pressure corrected to DFT's, to 45% of their starting temperature, and then to 300 K in a few ps. r²SCAN+rVV10 then relaxed each glass's atoms and volume at 0 K. Springs kept the hot anions from pairing. So fast a quench leaves more disorder than a real glass has, and the composition may really crystallise or unmix. VASP then calculated the cells in r²SCAN+rVV10 at one k-point, without spin. A cell counts as relaxed if no force is over 0.15 eV/Å. A learned potential proposes how the ions follow a strain or a field, and directions in which it slides are pinned. That can leave one cell's modulus a fifth too high. The moduli are Voigt's averages, an upper bound. Neighbours are counted within 1.32 times the cation's usual distance to its three nearest anions, and their means are over the cations. The mean bond length averages each kind of bond's median. The formation energy is from the elements' crystals and molecules, whose runs had their own cutoff and k-meshes, with no correction. The electrons' responses are plain r²SCAN's. ε∞ is from our DFT code, by perturbation theory on a 3×3×3 mesh, with the cells as VASP had relaxed them. The ions' part of κ is VASP's, with Born charges from a finite field at one k-point. The spectrum is VASP's, of independent electrons on a 3×3×3 mesh, with the empty bands raised by HSE06's shift. Tauc's line is fitted where α is 30,000 to 200,000 per cm, and no gap is given where it ends well below the cells' lowest transitions. The index is at 633 nm, from our DFT code's ε∞, with that spectrum's dispersion.", "check_against_measurements": {"summary": "Against measurements on dense films and bulk glasses of oxides and oxynitrides, this method's mean error, and its root-mean-square error in a change, were: density 1% low and 5% (45 cases); Young's modulus 18% low and 21% (29 cases); index 1% high and 3% (34 cases); dielectric constant κ 3% low and 37% (76 cases); Tauc gap 13% low and 23% (31 cases, and 1 with no value). Over amorphous materials of all sorts, they were 1% high and 2% for 50 bond lengths, and 1% high and 13% for 53 coordination numbers. No formation energy or thermal conductivity was compared. Those cases had ε∞ from VASP's finite field at one k-point, so the index and κ with our DFT code's ε∞ haven't been compared with measurements.", "properties": {"density": {"bar": "met", "least_change_taken_as_resolved": "12%"}, "Young's modulus": {"bar": "missed, with an error in a change of 21% (23% among films), against a bar of 11% and 64% for predicting no change", "least_change_taken_as_resolved": "26%"}, "refractive index": {"bar": "missed, with an error in a change of 4.1% among films, against a bar of 3.5% and 19% for predicting no change", "least_change_taken_as_resolved": "7%"}, "dielectric constant κ": {"bar": "missed, with an error in a change of 37% (45% among films), against a bar of 15% and 90% for predicting no change", "least_change_taken_as_resolved": "57%"}, "mean bond length": {"bar": "missed, with an error in a change of 2.7% among films, against a bar of 2% and 22% for predicting no change", "least_change_taken_as_resolved": "4%"}, "mean coordination number": {"bar": "missed, with an error in a change of 13% (15% among films), against a bar of 10% and 69% for predicting no change", "least_change_taken_as_resolved": "17%"}}}, "density_g_per_cm3": {"mean": 6.405, "standard_error": 0.071, "cells": 6}, "youngs_modulus_gpa": {"mean": 94.346, "standard_error": 5.493, "cells": 6}, "refractive_index": {"mean": 2.077, "standard_error": 0.018, "cells": 4}, "static_dielectric_constant": {"mean": 13.858, "standard_error": 0.514, "cells": 4}, "tauc_gap_ev": {"mean": 3.247, "standard_error": 0.026, "cells": 4}, "mean_coordination": {"mean": 5.269, "standard_error": 0.036, "cells": 6}, "mean_bond_length_angstrom": {"mean": 2.005, "standard_error": 0.004, "cells": 6}, "formation_energy_ev_per_atom": {"mean": -1.822, "standard_error": 0.003, "cells": 6}, "reuss_lower_bound_on_youngs_modulus_gpa": 84.289, "neighbours": {"O": {"Sn": {"number": 1.487, "median_distance_angstrom": 2.059}, "W": {"number": 0.513, "median_distance_angstrom": 1.854}, "Zn": {"number": 0.864, "median_distance_angstrom": 2.003}}, "Sn": {"O": {"number": 5.686, "median_distance_angstrom": 2.059}}, "W": {"O": {"number": 5.263, "median_distance_angstrom": 1.854}}, "Zn": {"O": {"number": 4.681, "median_distance_angstrom": 2.003}}}, "spectrum": {"note": "Near and below the gap it includes the defect states that so fast a quench leaves.", "photon_energy_ev": [2.2, 2.7, 3.2, 3.7, 4.2, 4.7, 5.2, 5.7, 6.2], "epsilon_2": [0.0, 0.003, 0.053, 0.291, 0.645, 1.265, 2.013, 2.766, 3.266]}, "notes_on_the_results": {"remarks": ["HSE06's highest filled and lowest empty levels at Γ, which may be a defect's, lie 2.73, 2.92, 3.09, 2.88 eV apart in the cells. It puts the six levels on each side of the gap 1.16 eV further apart, on average, than r²SCAN does.", "Tauc's line is fitted to the cells' mean r²SCAN spectrum of independent electrons, raised by that much, where α is 30,000 to 200,000 cm⁻¹. α first reaches 10,000 cm⁻¹ at 3.45 eV and 100,000 cm⁻¹ at 4.55 eV.", "The cells' own indices are 2.121, 2.092, 2.044, 2.050, and those cells' mean density is 6.357 g/cm³."]}, "run_times": ["r²SCAN response to a field in our DFT code, 4 runs (99 to 103 atoms): 32 to 36 s each on one H100."]}